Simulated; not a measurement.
{"formula": "HgCl", "space_group": "I4/mmm", "property": "relaxed structure and ground state", "method": {"name": "vdW-DF3-opt2", "program": "VASP 6.6.1", "in_general": "The crystal is relaxed with density functional theory in VASP, a plane-wave PAW code, using vdW-DF3-opt2, a nonlocal van der Waals functional, with spin. DFT starts from a learned potential's guess (PET-MAD or PET-OMat) where that lies near the starting structure, and from the starting structure too where the guess goes far. A few collinear magnetic orders are tried wherever a moment survives, and the relaxation keeps the starting symmetry unless such an order lowers it. All this is at 0 K, for perfectly ordered crystals, without zero-point energy, spin–orbit coupling or a Hubbard U. VASP gives the energies, forces and stresses, and our own optimiser moves the atoms and the cell, with the stress corrected for the finite cutoff."}, "structure": {"cell": {"a": 4.46, "c": 11.015}, "sites": [["Hg", "4e", 0, 0, 0.1171], ["Cl", "4e", 0, 0, 0.3406]], "relaxed_in": "vdW-DF3-opt2", "starting_structure": "a measured one from the Crystallography Open Database", "before_relaxation": {"space_group": "I4/mmm", "cell": {"a": 4.479, "c": 10.905}, "sites": [["Hg", "4e", 0, 0, 0.119], ["Cl", "4e", 0, 0, 0.3356]]}}, "values": {"volume_Å3_per_atom": 27.39, "density_g_per_cm3": 7.15, "formation_energy_eV_per_atom": -0.658, "band_gap_eV": 2.21, "least_direct_gap_eV": 2.93, "magnetic_order": "none"}, "measured": ["Measured at an unlisted temperature: a = 4.479 Å and c = 10.905 Å (Calos et al., Zeitschrift für Kristallographie 187, 305, 1989; COD 9008395). The relaxed volume is 0.1% larger. In the measured cell, the relaxed fractional coordinates put every atom within 0.06 Å of its measured place."], "notes_on_the_results": {"notes": ["Relaxed HgCl: space group I4/mmm, 4 atoms in the primitive cell, 27.39 Å³ per atom, 7.15 g/cm³", "Neighbours: Hg has 5 Cl (1 at 2.46 and 4 at 3.19 Å) and 1 Hg at 2.58 Å. Cl has 5 Hg (1 at 2.46 and 4 at 3.19 Å).", "The strongest bonds, judged by their lengths, form separate Hg₂Cl₂ groups, and the shortest contact between those is Hg–Cl at 3.19 Å.", "Formation energy: −0.658 eV per atom, from bcc Hg (space group Im-3m; vdW-DF3-opt2 puts this form 17 meV per atom lower than α-Hg) and Cl₂ molecules.", "Magnetism: no moments survive from a start with parallel spins.", "Band gap (vdW-DF3-opt2): 2.21 eV, indirect, from the zone-boundary point k = (0.5, 0, 0.5) to a point near k = (0, 0, 0.7). The least direct gap is 2.93 eV, at a point near k = (0.02, 0.02, 0.78). Here k is in the reciprocal axes of the conventional cell."]}, "run_times": {"this_calculation": ["VASP, vdW-DF3-opt2 single point (4 atoms, 75 k-points, spin-polarised, light settings): 36 s on 16 vCPUs (Intel Xeon).", "The learned potential PET-OMat, finite-difference Hessian to precondition DFT's relaxation, 2 runs (4 atoms): 10 to 12 s each on 4 vCPUs.", "VASP, vdW-DF3-opt2 relaxation, 2 runs (4 atoms): 73 s (75 k-points, 4 steps) and 76 s (200 k-points, 3 steps) on 16 vCPUs (AMD EPYC).", "VASP, vdW-DF3-opt2 single point with band energies (4 atoms, 75 k-points, bands at 103 k-points): 43 s on 16 vCPUs (AMD EPYC).", "Together these used 62 vCPU-minutes."]}}